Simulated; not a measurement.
{"formula": "MgNi3As2", "space_group": "C2/m", "property": "optical response and colour of a metal", "method": {"name": "r²SCAN", "program": "dft", "known_error": "In our tests on 21 metals, its reflectance near 633 nm missed the measured one by 4 percentage points in the median, but by 19 to 28 in copper, TiN and AuAl₂, and in an earlier test by 38 in VN."}, "notes": ["The spectrum is that of independent particles, without local fields or spin–orbit coupling. The free electrons' damping isn't calculated, but taken as 0.1 eV. The transitions between bands are smeared by 0.1 eV, and their lifetimes, which would smooth peaks and dips, are left out.", "A reflectance is a flat surface's at normal incidence, and the colour is that of its mirror reflection in daylight. They and ε are means over polarisations. The film is free-standing and has that mean ε, and the sunlight is AM1.5G. The sphere is far smaller than the wavelength, and a value for a range is a mean over photon energy.", "The lowest plasmon is taken as the first energy at which ε₁ rises through zero with an ε₂ under 2, or under 5 if that zero is sharp. The strongest peak of energy loss can lie far higher. Over 8 eV ε₁ often grazes zero, so the plasmon can be many eV wide, and another zero could have counted. Its energy hasn't been tested against measurement."], "values": {"unscreened_plasma_energy_of_free_electrons_eV": 3.76, "least_unscreened_plasma_energy_over_polarisations_eV": 2.82, "polarisation_of_plasmon_and_onset": "in the direction in which the crystal conducts best", "lowest_plasmon_eV": 18.14, "interband_onset_eV": null, "reflectance_percent": {"450 nm": 45, "550 nm": 50, "633 nm": 53, "650 nm": 53}, "permittivity_at_633_nm": {"ε1": -1.8, "ε2": 17}, "interband_ε2": {"0.5 eV": 67, "0.75 eV": 50, "1 eV": 33, "1.25 eV": 28, "1.5 eV": 20, "2 eV": 16, "3 eV": 12, "5 eV": 8.3}, "plasmonic_quality_−ε1/ε2_at_633_nm": 0.1, "colour_CIELAB": {"L*": 76, "a*": 1, "b*": 6, "C*": 6}, "sunlight_absorbed_by_an_opaque_piece_percent": 42, "daylight_through_a_10_nm_film_percent": 30, "width_of_hyperbolic_range_eV": 0.0, "absorption_of_a_small_sphere_in_water_um2_per_um3": {"400 to 700 nm": 19, "700 to 1350 nm": 6.1}, "mean_interband_ε2_from_800_to_2500_nm": 37}, "structure": {"cell": {"a": 14.656, "b": 3.812, "c": 6.274, "beta": 110.06}, "sites": [["Mg", "4i", 0.1185, 0, 0.1432], ["Ni", "4i", 0.0749, 0, 0.6807], ["Ni", "4i", 0.3101, 0, 0.0973], ["Ni", "4i", 0.3519, 0, 0.516], ["As", "4i", 0.2359, 0, 0.7052], ["As", "4i", 0.4892, 0, 0.2236]], "relaxed_in": "r²SCAN", "starting_structure": "a calculated one from the Alexandria database"}, "ground_state": {"method": "r²SCAN", "program": "dft", "energy_above_hull_meV_per_atom": 90, "magnetic_order": "none"}, "notes_on_the_results": {"notes": ["The free electrons' plasma energy is 3.76 eV (4.3 at 4° from a, 4.0 along b and 2.8 nearly perpendicular to the ab plane). The plasmon is given for light polarised in the direction in which the crystal conducts best. That polarisation's ε₁ first rises through zero at 3.78 eV, but with an ε₂ of 8.9 that is too damped to count as a plasmon. The lowest zero that is sharp, or has little loss, is the plasmon at 18.14 eV.", "For light polarised in the direction in which the crystal conducts best, the ε₂ of the transitions between bands is already over 1 at 0.3 eV, the lowest energy that is looked at, so no onset is given. A clear window, in which it stays under 1 just above the plasmon, is looked for only where the plasmon lies under 5 eV.", "At 633 nm, depending on the polarisation, the reflectance runs from 50 to 56%, a contrast of 6 points.", "The absorption of a small sphere of it in water has no strong, clear peak between 0.5 and 5 eV, but rises to 57 μm² per μm³ by 5 eV. The sphere's plasmon needs ε₁ near −3.5 and a small ε₂.", "From 4.10 eV to 7.08 eV, ε₁ is negative for one polarisation and positive for another, and that is the widest of several such stretches. But to count as hyperbolic it has to be larger in size than ε₂ in both, and no such range is 0.05 eV wide. Within that stretch it comes nearest at 6.24 eV, where ε is −1.4 + 6.6i at 23° from c and 1.0 + 6.4i at 43° from a.", "The remaining notes are on the crystal's structure and ground state.", "Another structure of this formula, one from Alexandria in space group C2/m too but with its atoms arranged differently, lies 78 meV per atom below the crystal."]}, "run_times": {"this_property": ["r²SCAN single point with independent-particle optics (12 atoms, 384 k-points, 178 bands, k·p interpolation between the k-points): 2.1 min on 16 vCPUs (Intel Xeon)."]}}